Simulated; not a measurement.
{"formula": "Ca7Si3N2", "space_group": "P2/m", "property": "Bader charges", "method": {"name": "r²SCAN, with Bader's analysis of the density", "program": "our DFT code", "known_error": "In our tests on over 100 crystals, our DFT code's and VASP's mean charges of an element differed by 0.01 e in the median, and by about 0.3 e at most, in perchlorates, where our DFT code's match a calculation with all the electrons."}, "notes": ["Sites are numbered by element in the order of the structure's list, and are given only where an element's atoms differ by 0.05 e or more.", "A Bader charge is not an oxidation state: in a salt it's usually smaller, and in an alloy it also counts how the atoms share the space.", "Our own script averages the atoms' charges, and gives any maximum of the density on a bond between two like atoms of a non-metal or metalloid to those atoms.", "Electrons between the atoms, as in an electride, count as an atom's unless the density has a maximum there."], "structure": {"cell": {"a": 4.751, "b": 4.775, "c": 11.877, "beta": 100.37}, "sites": [["Ca", "1a", 0, 0, 0], ["Ca", "2m", 0.1902, 0, 0.402], ["Ca", "2m", 0.4116, 0, 0.8049], ["Ca", "2n", 0.0881, 0.5, 0.1907], ["Si", "1e", 0.5, 0.5, 0], ["Si", "2n", 0.3393, 0.5, 0.5695], ["N", "2m", 0.0932, 0, 0.2092]], "relaxed_in": "r²SCAN", "starting_structure": "a calculated one from the Alexandria database"}, "values": {"mean_charges_e": {"Ca": 1.35, "Si": -1.8, "N": -2.04}, "charges_of_unlike_sites_e": {"Si1": -2.52, "Si2": -1.43}, "mean_basin_volumes_Å3": {"Ca": 14.5, "Si": 41.5, "N": 19.3}}, "ground_state": {"method": "r²SCAN", "program": "our DFT code", "energy_above_hull_meV_per_atom": 80, "magnetic_order": "none"}, "run_times": {"this_property": ["Our DFT code, r²SCAN single point with Bader charges (12 atoms, 336 k-points): 11 s on 16 vCPUs (AMD EPYC)."]}}